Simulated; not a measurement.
{"formula": "SrTiTeO6", "space_group": "P-31c", "property": "electronic permittivity and Born charges", "method": {"name": "HSE06 perturbation theory, with the ions held, on the structure from r²SCAN", "program": "dft", "known_error": "In our tests of HSE06 on 19 crystals without moments, the electronic permittivity was typically 2% from the measured one, and at worst 35% too low."}, "notes": ["The indices and the reflectance, at normal incidence, hold well below the gap and above the vibrations, and the polarisability is by Clausius and Mossotti's relation. A single permittivity is a mean over directions, and the single index and the reflectance follow from the mean electronic permittivity. The principal indices are listed lowest first, and the birefringence is their spread.", "Tensors have x along a and y in the plane of a and b, and a Born tensor is that of the atom at its site's listed position, with a row for each direction of the field.", "The structure's stability wasn't tested in HSE06.", "The values leave out spin–orbit coupling.", "The remaining notes are on the crystal's structure and ground state.", "In a wide-gap oxide of Ti, V, Nb, Ta, Mo or W, the gap in r²SCAN is typically 0 to 15% below the measured edge of absorption, by our tests."], "values": {"electronic_permittivity": 3.53, "refractive_index": 1.88, "principal_refractive_indices": [1.694, 1.964, 1.964], "birefringence": 0.27, "reflectance_below_the_gap": 0.093, "electronic_polarisability_Å3_per_formula_unit": 13.7, "electronic_permittivity_tensor": [[3.86, 0, 0], [0, 3.86, 0], [0, 0, 2.87]], "born_charges_e": [{"site": "Sr", "mean": 2.71, "tensor": [[2.45, 0.03, 0], [-0.03, 2.45, 0], [0, 0, 3.22]]}, {"site": "Ti", "mean": 4.74, "tensor": [[5.68, 0, 0], [0, 5.68, 0], [0, 0, 2.85]]}, {"site": "Te", "mean": 4.89, "tensor": [[5.89, 0, 0], [0, 5.89, 0], [0, 0, 2.88]]}, {"site": "O", "mean": -2.06, "tensor": [[-2.91, -0.56, 0.47], [-0.47, -1.76, -0.23], [0.37, -0.33, -1.49]]}]}, "structure": {"cell": {"a": 5.198, "c": 10.709}, "sites": [["Sr", "2b", 0, 0, 0], ["Ti", "2c", "1/3", "2/3", 0.25], ["Te", "2d", "2/3", "1/3", 0.25], ["O", "12i", 0.006, 0.3852, 0.649]], "relaxed_in": "r²SCAN", "starting_structure": "a calculated one from the Alexandria database"}, "ground_state": {"method": "r²SCAN", "program": "dft", "energy_above_hull_meV_per_atom": 0, "magnetic_order": "none"}, "run_times": {"this_property": ["HSE06 single point (18 atoms, 12 k-points): 16 s on 16 vCPUs (Intel Xeon).", "HSE06 DFPT permittivity and Born charges with their ground state (18 atoms, 12 k-points, further k-points of its own for the field's response): 71 s on 16 vCPUs (Intel Xeon).", "Together these used 23 vCPU-minutes."]}}